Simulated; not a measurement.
{"formula": "Cs3NpPu2Se6", "space_group": "C2/m", "property": "magnetic ordering temperature, exchange couplings and magnons", "method": {"name": "r²SCAN linear response, with a classical Monte Carlo", "program": "The DFT code and UppASD 6.0.2", "known_error": "Our tests had too few crystals with such spins to give its error."}, "notes": ["These values belong to the calculated collinear order, which may well not be the real one, and another order would have others.", "Because of the f moments of Np and Pu, none of the figures below is given as a value.", "The spins are turned slightly, with all the electrons free to relax, and the energy is mapped on E = −Σ J e·e over pairs of unit vectors, so a positive J favours parallel spins.", "The response is on a k-mesh of 80 points, with 132 empty bands and a smearing of 0.05 eV.", "The Curie–Weiss temperature is much rougher than an ordering temperature, and can have the wrong sign where couplings compete.", "The remaining notes are on the crystal's structure and ground state.", "A partly filled 5f shell has several states in r²SCAN, and a calculation can end in one that is up to 0.1 eV per atom above the lowest, with another gap and another ranking of the magnetic orders.", "The ground state's moments on neptunium and plutonium are the spins alone, without the orbital moments that spin–orbit coupling brings. The real moments on neptunium and plutonium, and their order, may be quite different, or they may vanish.", "r²SCAN puts the filled 5f levels of neptunium and plutonium too high and the empty ones too low, so the real gap may be much wider than r²SCAN's.", "r²SCAN+rVV10 can choose the wrong magnetic order, or give one to a crystal that really has none."], "caution": "Some of these results are doubtful; see the notes after them.", "structure": {"cell": {"a": 7.494, "b": 13.078, "c": 8.663, "beta": 106.84}, "sites": [["Cs", "2a", 0, 0, 0], ["Cs", "4g", 0, 0.3335, 0], ["Np", "2d", 0, 0.5, 0.5], ["Pu", "4h", 0, 0.1666, 0.5], ["Se", "4i", 0.227, 0, 0.6887], ["Se", "8j", 0.2306, 0.3331, 0.689]], "relaxed_in": "r²SCAN+rVV10", "starting_structure": "a calculated one from the Alexandria database"}, "values": {"curie_temperature_K": null}, "ground_state": {"method": "r²SCAN+rVV10", "program": "dft", "energy_above_hull_meV_per_atom": 4, "magnetic_order": "ferrimagnetic", "kind_of_order_is_decided_in_this_method": false}, "notes_on_the_results": {"notes": ["In this calculation it is an insulator, with a gap of 0.28 eV. That is judged on a k-mesh, between whose points so narrow a gap may close. Its spins are Np 3.97 and Pu 4.98 μB, with what they induce around them. Spin–orbit coupling is left out, and the functional describes the f moments of Np and Pu badly, so what follows may be far from the truth.", "The chief couplings in meV, each with the first atom's number of such neighbours and how their spins lie: Np–Pu +4.26 (4 at 4.33 Å, opposed), +1.48 (2 at 4.36 Å, opposed), +0.25 (4 at 8.67 Å, opposed), 0.00 (4 at 8.67 Å, opposed); Pu–Pu +2.55 (2 at 4.34 Å, parallel), −0.50 (1 at 4.36 Å, parallel).", "All of one atom's couplings add up to: Np −20.9, Pu −5.95 meV. In such a sum each counts as positive where it favours this order. The model fades them out between 7 and 14 Å, and each sum is of the faded ones, though the chief couplings are given whole. In the model, parallel spins lie 14 meV per spin below this order, with the structure held.", "Cooled in UppASD, the model ends in another collinear order, 14 meV per spin below this order. In that state the Np–Pu pairs at 4.33 Å that are opposed in this order have a mean cosine of +1.00, and the Np–Pu pairs at 4.36 Å that are opposed in this order have a mean cosine of +1.00.", "In a classical Monte Carlo (UppASD) the cooled state orders at 33 K, against 67 K in mean field. That state isn't the collinear order that was calculated. Couplings from small turns may not hold so far from the calculated order, so they suggest only that turning some spins would lower it. In one direction its order has next to no stiffness, since its layers or chains are hardly coupled or since couplings cancel, and a lone layer or chain of such spins never quite orders. So the Monte Carlo's figure is only an estimate: the temperature at which the order spreads across the finite sample that was simulated, or across one of its layers. Whether and where the real crystal orders would depend on its anisotropy and on quantum fluctuations, which are left out. The Curie–Weiss temperature is +62 K for these classical spins. In a ferrimagnet the Curie–Weiss temperature describes only the susceptibility far above the transition, and says little about the transition itself.", "In our tests this response put near neighbours' couplings up to about 4 meV too far in favour of the order that it started from. With couplings as weak as these, that can decide whether the order is stable, and raise its temperature and its magnons' energies and speeds.", "With the same couplings, quantum spins that all had one S would have mean-field and Curie–Weiss temperatures (S + 1)/S times as large as these classical ones. But the model's moments differ in size, and if the real spins do too, no such factor holds.", "The remaining notes are on the crystal's structure and ground state.", "The magnetic order is undecided, since the runs disagree on how the lowest states rank."]}, "run_times": {"this_property": ["r²SCAN single point (12 atoms, 36 k-points, spin-polarised, light settings): 5.1 min on 4 vCPUs (Intel Xeon).", "r²SCAN single point with exchange couplings (12 atoms, 80 k-points, spin-polarised): 9.2 min on 32 vCPUs (Intel Xeon).", "UppASD, classical Heisenberg Monte Carlo temperature scan with the model's ground state (3 spins and 135 couplings per cell, supercells of some thousands of spins): 50 s on 16 vCPUs (AMD EPYC).", "Together these used 5.5 vCPU-hours."]}}